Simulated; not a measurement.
{"formula": "EuHg", "space_group": "Pm-3m", "property": "surface energy and work function", "of": {"face": "(1 0 0)", "terminations": ["Hg, with Eu at 1.91 Å beneath it as cut", "Eu, with Hg at 1.91 Å beneath it as cut"]}, "method": {"name": "r²SCAN on a slab", "program": "dft", "known_error": "In our r²SCAN tests on four faces of Fe and Ni, work functions were 0.25 to 1.0 eV too low, and Fe's mean surface energy matched measurement; other magnets' are untested."}, "notes": ["The slab was started in the crystal's magnetic order, and no other was tried at the face.", "The surface stress is rough: in our test on one face of a metal, it went from 0.8 to 1.9 N/m with the mesh and the thickness.", "The moments are sizes, for each element's outermost atoms, however deep those lie. Each is within a sphere whose radius is about 0.4 of its atom's shortest bond, so a change in that bond at the face changes the value by that alone.", "The cut breaks 26.6 Eu–Hg (3.34 Å) and 6.6 Eu–Eu (3.81 Å) bonds per nm², for the two new faces together.", "The slab's two sides differ, so its energy and stress are their means, and any pair of numbers is in the order of the terminations.", "The slab is bare and stoichiometric. A learned potential (PET-OMat) chose its cut and starting positions, from which r²SCAN relaxed it, with its middle held. A reconstruction may have been missed, and no other thickness was tried.", "The values leave out spin–orbit coupling.", "The remaining notes are on the crystal's structure and ground state.", "r²SCAN puts Eu's filled 4f levels too high, which narrows the gap of a compound of divalent Eu or closes it, and its volume can be 5% too small.", "r²SCAN can choose the wrong magnetic order in a metal."], "caution": "The crystal's structure or ground state is in some doubt; see the notes after the results.", "values": {"mean_surface_energy_J_per_m2": 0.86, "work_function_eV": [3.95, 2.86], "mean_tensile_surface_stress_averaged_over_directions_N_per_m": 0.2, "outer_atoms_move_out_from_slab_middle_A": [{"Hg": -0.08}, {"Eu": -0.11}], "moment_within_spheres_of_topmost_atoms_μB": [{"Eu": 6.93}, {"Eu": 6.96}], "their_moment_within_spheres_in_the_crystal_μB": [{"Eu": 6.94}, {"Eu": 6.94}]}, "structure": {"cell": {"a": 3.859}, "sites": [["Eu", "1a", 0, 0, 0], ["Hg", "1b", 0.5, 0.5, 0.5]], "relaxed_in": "r²SCAN", "starting_structure": "a measured one from the Crystallography Open Database", "slab": {"atoms": 12, "thickness_A": 11.4, "surface_cell": {"a": 5.49, "b": 5.49, "gamma": 90.0}}}, "ground_state": {"method": "r²SCAN", "program": "dft", "energy_above_hull_meV_per_atom": 0, "magnetic_order": "antiferromagnetic"}, "notes_on_the_results": {"notes": ["Another cut of this face gives 0.88 J/m².", "The remaining notes are on the crystal's structure and ground state.", "In its magnetic order, a distortion strains the crystal by up to 1.2%, which is averaged out in the structure that is given.", "Spin–orbit coupling takes the ground state's density of states at the Fermi level from 0.69 to 0.82 per eV per atom."]}, "run_times": {"this_property": ["The learned potential PET-OMat, first guess at the structure, which DFT may not use (4 atoms): 7 s on 4 vCPUs (AMD EPYC).", "The learned potential PET-OMat, screening and relaxations of candidate slabs, 3 runs (at most 96 atoms): from 29 s (1 face) to 61 s (8 faces) on 16 vCPUs (AMD EPYC), summing to 2.0 min.", "r²SCAN relaxation in a fixed cell, 5 runs (spin-polarised, cell with vacuum): from 23 s (12 atoms, 49 k-points, 3 steps) to 4.7 min (24 atoms, 28 k-points, 4 steps) on 16 vCPUs (Intel Xeon), summing to 11 min.", "r²SCAN single point, 6 runs (spin-polarised): from 23 s (8 atoms, 850 k-points) to 5.0 min (24 atoms, 50 k-points, cell with vacuum) on 16 vCPUs (Intel Xeon), summing to 13 min.", "r²SCAN single point, 3 runs (4 atoms, spin-polarised): from 37 s (1,700 k-points) to 2.5 min (1,800 k-points) on 4 vCPUs (Intel Xeon), summing to 4.8 min.", "Together these used 7.1 vCPU-hours.", "These runs were for 5 cuts of its faces together."]}}